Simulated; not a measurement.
{"formula": "CsRb3Na8", "space_group": "P3m1", "property": "electric field gradients and quadrupole couplings", "method": {"name": "r²SCAN", "program": "dft", "known_error": "In our tests on 74 crystals, 83 quadrupole couplings of various elements lay typically 10% from the measured ones, and within 25% four times in five, though small ones can be far off."}, "notes": ["The gradients are for atoms at rest. Vzz is the tensor's principal value of largest size. A coupling is the size of eQVzz/h, for the isotope's tabulated quadrupole moment Q (Stone, IAEA, INDC(NDS)-0833, 2021). A site's number counts its element's sites in the structure's order."], "values": {"sites": {"Cs": {"Vzz_1e21_V_per_m2": -0.74, "asymmetry": 0.0, "isotope": "133Cs", "quadrupole_coupling_size_MHz": 0.061, "highest_NQR_line_MHz": 0.013}, "Rb1": {"Vzz_1e21_V_per_m2": -0.07, "asymmetry": 0.0, "isotope": "87Rb", "quadrupole_coupling_size_MHz": 0.215, "highest_NQR_line_MHz": 0.108}, "Rb2": {"Vzz_1e21_V_per_m2": -0.26, "asymmetry": 0.0, "isotope": "87Rb", "quadrupole_coupling_size_MHz": 0.829, "highest_NQR_line_MHz": 0.415}, "Rb3": {"Vzz_1e21_V_per_m2": -0.62, "asymmetry": 0.0, "isotope": "87Rb", "quadrupole_coupling_size_MHz": 2.02, "highest_NQR_line_MHz": 1.01}, "Na1": {"Vzz_1e21_V_per_m2": -0.34, "asymmetry": 0.0, "Vzz_axis": "along c", "isotope": "23Na", "quadrupole_coupling_size_MHz": 0.867, "highest_NQR_line_MHz": 0.433}, "Na2": {"Vzz_1e21_V_per_m2": -0.47, "asymmetry": 0.0, "Vzz_axis": "along c", "isotope": "23Na", "quadrupole_coupling_size_MHz": 1.17, "highest_NQR_line_MHz": 0.586}, "Na3": {"Vzz_1e21_V_per_m2": -0.36, "asymmetry": 0.39, "Vzz_axis": "at right angles to c", "isotope": "23Na", "quadrupole_coupling_size_MHz": 0.913, "highest_NQR_line_MHz": 0.468}, "Na4": {"Vzz_1e21_V_per_m2": -0.31, "asymmetry": 0.09, "Vzz_axis": "at right angles to c", "isotope": "23Na", "quadrupole_coupling_size_MHz": 0.772, "highest_NQR_line_MHz": 0.386}}}, "structure": {"cell": {"a": 7.705, "c": 12.777}, "sites": [["Cs", "1a", 0, 0, 0], ["Rb", "1a", 0, 0, 0.379], ["Rb", "1b", "1/3", "2/3", 0.4994], ["Rb", "1b", "1/3", "2/3", 0.8725], ["Na", "1c", "2/3", "1/3", 0.4359], ["Na", "1c", "2/3", "1/3", 0.9365], ["Na", "3d", 0.5008, 0.4992, 0.1906], ["Na", "3d", 0.8314, 0.1686, 0.685]], "relaxed_in": "r²SCAN", "starting_structure": "a calculated one from the Alexandria database"}, "ground_state": {"method": "r²SCAN", "program": "dft", "energy_above_hull_meV_per_atom": 5, "magnetic_order": "none"}, "notes_on_the_results": {"notes": ["At Cs, Rb1, Rb2 and Rb3, a coarser mesh of k-points may change the gradient by up to a quarter, or by 0.04 × 10²¹ V/m² where it is small."]}, "run_times": {"this_property": ["r²SCAN single point with electric field gradients, 2 runs (12 atoms): 12 s (196 k-points) and 25 s (375 k-points) on 16 vCPUs (Intel Xeon)."]}}